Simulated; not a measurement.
{"formula": "La3Ag4Au4", "space_group": "Immm", "property": "relaxed structure and formation energy", "method": {"name": "r²SCAN", "program": "dft", "known_error": "On alloys and other crystals with few anions or none in our tests, it missed measured formation enthalpies by 0.05 eV per atom and volumes by 1.5% on average. Its competing phases and elements may have used any of our builds. Put on one zero, their energies agreed within 0.13 meV per atom in nine of ten, but about one magnetic run in fifty ended in another state."}, "notes": ["A learned potential took the relaxation's first steps, and DFT finished it. No distortion of lower symmetry was looked for, except any that an order of spins or orbitals brings, so the crystal may be unstable against one.", "The values with spin–orbit coupling rest on a further run, with no atom moved. All the others leave it out.", "The hull is built from a list of measured and predicted phases of these elements, in the same method. Most of those were relaxed by a learned potential and then loosely by DFT, which in a few left the potential's cell as it was.", "In our tests the cohesive energies of 22 transition metals missed by 0.4 eV per atom on average, and a compound carries its elements' errors in proportion.", "The states at the Fermi level are averaged over about 0.1 eV.", "A label such as La1 counts that element's sites, in the structure's order.", "The formation energy is relative to double hcp La, fcc Ag and fcc Au.", "Our list of phases has no other structure of this formula, so none was compared."], "structure": {"cell": {"a": 3.833, "b": 4.442, "c": 30.377}, "sites": [["La", "2a", 0, 0, 0], ["La", "4j", 0.5, 0, 0.3553], ["Ag", "4i", 0, 0, 0.255], ["Ag", "4j", 0.5, 0, 0.0968], ["Au", "4i", 0, 0, 0.454], ["Au", "4j", 0.5, 0, 0.1868]], "relaxed_in": "r²SCAN", "before_relaxation": {"source": "a calculated one from the Alexandria database", "space_group": "Immm", "cell": {"a": 3.736, "b": 4.593, "c": 30.443}, "sites": [["La", "2a", 0, 0, 0], ["La", "4j", 0.5, 0, 0.3563], ["Ag", "4i", 0, 0, 0.2573], ["Ag", "4j", 0.5, 0, 0.0955], ["Au", "4i", 0, 0, 0.4537], ["Au", "4j", 0.5, 0, 0.186]]}}, "values": {"formation_energy_eV_per_atom": -0.554, "energy_above_hull_meV_per_atom": 36, "cohesive_energy_eV_per_atom": 3.91, "band_gap_eV": 0.0, "states_at_fermi_level_per_eV_per_atom": 0.52, "unenhanced_sommerfeld_coefficient_mJ_per_K2_per_mol_of_atoms": 1.23, "density_g_per_cm3": 10.5, "volume_Å3_per_atom": 23.51, "magnetic_order": "none", "formation_energy_with_spin_orbit_eV_per_atom": -0.564, "band_gap_with_spin_orbit_eV": 0.0, "states_at_fermi_level_with_spin_orbit_per_eV_per_atom": 0.52, "dimensions_of_bonding": 3, "is_polar": false, "nearest_neighbours_Å": {"Ag–Au": 2.7, "La–Au": 3.2}, "neighbours": {"La1": "8 Au at 3.25 Å, 4 Ag at 3.51 Å and 2 La at 3.83 Å", "La2": "6 Au (4 at 3.20 and 2 at 3.56 Å), 6 Ag (4 at 3.27 and 2 at 3.60 Å) and 2 La at 3.83 Å", "Ag1": "4 Au (2 at 2.82 and 2 at 2.84 Å), 4 Ag at 2.95 Å and 2 La at 3.60 Å", "Ag2": "3 Au (2 at 2.70 and 1 at 2.73 Å) and 6 La (4 at 3.27 and 2 at 3.51 Å)", "Au1": "2 Ag at 2.70 Å, 1 Au at 2.79 Å and 6 La (4 at 3.25 and 2 at 3.56 Å)", "Au2": "5 Ag (1 at 2.73, 2 at 2.82 and 2 at 2.84 Å) and 4 La at 3.20 Å"}, "lowest_mixture_of_other_formulas": [{"formula": "La3AgAu5", "space_group": "Cmcm", "share_of_atoms": 0.654, "formation_energy_eV_per_atom": -0.803, "structure_is_by_analogy": true}, {"formula": "La14Ag51", "space_group": "P-6", "share_of_atoms": 0.253, "formation_energy_eV_per_atom": -0.253, "structure_is_from": "the Materials Project"}, {"formula": "Ag", "share_of_atoms": 0.092}], "energy_above_that_mixture_meV_per_atom": 36}, "notes_on_the_results": {"notes": ["No lower state came from starting with parallel or opposed spins."]}, "run_times": {"relaxation_and_ground_state": ["The learned potential PET-MAD, first guess at the structure, which DFT may not use (11 atoms): 11 s on 4 vCPUs (Intel Xeon).", "r²SCAN single point, 7 runs (11 atoms): from 21 s (144 k-points, light settings) to 41 s (144 k-points, spin-polarised, light settings) on 4 vCPUs (Intel Xeon), summing to 3.9 min.", "r²SCAN single point, 5 runs: from 17 s (11 atoms, 400 k-points) to 1.7 min (22 atoms, 100 k-points, spin-polarised, light settings) on 16 vCPUs, summing to 4.7 min.", "r²SCAN relaxation, 2 runs (11 atoms): 28 s (160 k-points, 8 steps) and 28 s (400 k-points, 4 steps) on 16 vCPUs (Intel Xeon).", "r²SCAN single point with band energies (11 atoms, 192 k-points, bands at 174 k-points): 26 s on 16 vCPUs (Intel Xeon).", "r²SCAN single point with density of states (11 atoms, 81 k-points, 648-point k-mesh for the density of states): 17 s on 16 vCPUs (Intel Xeon).", "r²SCAN+SOC single point with density of states (11 atoms, 81 k-points, 648-point k-mesh for the density of states): 2.0 min on 16 vCPUs (Intel Xeon).", "Together these used 2.5 vCPU-hours."]}}